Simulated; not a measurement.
{"formula": "NaLi2TlBr6", "space_group": "R3", "property": "spin–orbit splittings at the band edges", "method": {"name": "r²SCAN with spin–orbit coupling", "program": "dft", "known_error": "In our tests on 11 semiconductors with no atom heavier than tellurium, r²SCAN's split-off energies were typically 5% under the measured ones (in Carrier and Wei, arXiv:cond-mat/0403409), while its gaps are usually too narrow, and its spin splittings have had only one test against measurement (Sakano et al., arXiv:1205.3005)."}, "notes": ["The bands, and so the gap, were made self-consistent with spin–orbit coupling, with no atom moved.", "Coordinates of k are in the reciprocal axes of the conventional cell.", "The remaining notes are on the crystal's structure and ground state.", "The gap of a halide in r²SCAN+rVV10 is typically 25 to 35% too narrow, by our tests.", "With spin–orbit coupling a gap in r²SCAN+rVV10 is usually too narrow, so it needn't be nearer the real one than the gap without."], "structure": {"cell": {"a": 6.924, "c": 19.077}, "sites": [["Na", "3a", 0, 0, 0], ["Li", "3a", 0, 0, 0.1955], ["Li", "3a", 0, 0, 0.6972], ["Tl", "3a", 0, 0, 0.5091], ["Br", "9b", 0.0161, 0.3419, 0.7716], ["Br", "9b", 0.0411, 0.6993, 0.2697]], "relaxed_in": "r²SCAN+rVV10", "starting_structure": "a calculated one from the Alexandria database"}, "values": {"r²SCAN_gap_without_the_coupling_eV": 1.96, "r²SCAN_gap_with_the_coupling_eV": 1.85, "valence_top_at": "near k = (0, 0, 0.75)", "conduction_bottom_at": "Γ", "valence_spin_splitting_meV": 46, "conduction_spin_splitting_meV": 0, "conduction_spin_splitting_coefficient_α_eV_Å": 0.09}, "ground_state": {"method": "r²SCAN+rVV10", "program": "dft", "energy_above_hull_meV_per_atom": 19, "magnetic_order": "none"}, "notes_on_the_results": {"notes": ["Without the coupling, neither edge is a threefold level that lies clear of the other bands, so no split-off energy is given.", "Spins at the valence edge: the band's two branches lie 46 meV apart, with their spins along [0 0 1]. The edge is a valley away from the k-points at which time reversal makes them meet, so it has no linear coefficient. Of such points the band comes nearest to the edge at the zone-boundary point k = (0, 0, 1.5), 15 meV lower, near which its branches part by 2αk, with α of 0.14 eV Å along [0 0 1] and next to nothing across it.", "Spins at the conduction edge: the band's two branches lie within 1 meV of each other. Near Γ they part by 2αk, with a linear coefficient α of 0.09 eV Å across [0 0 1] and next to nothing along it. The spins circle round the point at right angles to k, in Rashba's pattern. Their component along any one axis makes up at most 50% of their squared length, with each direction of k weighted by its splitting squared. Rashba's pattern makes up 92% of the spins' squared length, with the same weights."]}, "run_times": {"this_property": ["r²SCAN single point, 2 runs (10 atoms): 9 s (50 k-points) and 20 s (196 k-points) on 4 vCPUs (Intel Xeon).", "r²SCAN single point with band energies, 2 runs (10 atoms, 50 k-points): 15 s (bands at 25 k-points) and 17 s (bands at 41 k-points) on 4 vCPUs (Intel Xeon).", "r²SCAN+SOC single point with band energies (10 atoms, 50 k-points, with a search for the band edges over many further k-points): 22 s on 16 vCPUs (Intel Xeon).", "Together these used 9.9 vCPU-minutes."]}}